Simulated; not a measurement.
{"series": "Rh adatoms on Ge(100), with different endings", "what_changes": "the surface's ending", "about": "These values are gathered from the members' own records, and the series may have further members that aren't given here. A pair of members is compared in the methods that have both. The methods disagree on it if two put it in opposite orders, each by more than any stated margin, and it's otherwise too close to tell if one is within that margin. Signs are counted likewise. A percentage is null where the mean size is within the margin. Agreement between methods doesn't show that they're right.", "quantities": [{"quantity": "adsorption energy, in eV", "methods_and_checks": ["Plane-wave PAW in the DFT code. Sites and paths were searched on a learned potential that was corrected to each member's first method, and were converged in every semilocal one, while any hybrid's values are single points. An adsorption energy is from the clean slab and the free atom, and is negative where the atom binds. Against 26 measured adsorption energies of metal atoms, nearly all on metals, r²SCAN+rVV10's median error is 26% (0.53 eV; always guessing the measured median gives 15%), and it binds too strongly in 21. That misses our mark of 10%."], "members": [{"member": "Ge(100)-(2×1), with one H on each dimer atom", "note": "Its own record lists a doubt, and the adatom is only metastable on the surface. A rearranged structure has an adsorption energy of -4.10 eV in r²SCAN+rVV10. The search's lowest site opens no bond of the surface's caps. A separate start, with the atom inside one of the surface's bonds to H, ended with one Ge–H bond open, 0.26 eV higher in r²SCAN+rVV10. That is only a local minimum, and the search itself converged a lower one with such a bond open, 0.17 eV under its lowest site.", "r²SCAN+rVV10": -3.817, "rev-vdW-DF2": -4.36, "PBEsol": -4.939, "HSE06+D3(BJ)": -3.207}, {"member": "bare Ge(100), with buckled dimers (p(2×2))", "note": "Its own record lists a doubt, and the adatom is only metastable on the surface. A rearranged structure has an adsorption energy of -5.99 eV in r²SCAN+rVV10.", "r²SCAN+rVV10": -4.81, "rev-vdW-DF2": -5.057, "PBEsol": -5.988, "HSE06+D3(BJ)": -4.03}], "agreement": {"margin": 0.02, "all methods": {"on_each_member's_sign": {"agree": 2, "disagree": 0}, "on_each_pair's_order": {"agree": 1, "disagree": 0}}, "rev-vdW-DF2 against r²SCAN+rVV10": {"on_each_member's_sign": {"agree": 2, "disagree": 0}, "on_each_pair's_order": {"agree": 1, "disagree": 0}, "mean_difference": -0.395, "mean_absolute_difference_as_percent_of_the_mean_size": 9.2, "mean_absolute_difference_in_changes_between_members_as_percent_of_their_mean_size": 29.8}, "PBEsol against r²SCAN+rVV10": {"on_each_member's_sign": {"agree": 2, "disagree": 0}, "on_each_pair's_order": {"agree": 1, "disagree": 0}, "mean_difference": -1.15, "mean_absolute_difference_as_percent_of_the_mean_size": 26.7, "mean_absolute_difference_in_changes_between_members_as_percent_of_their_mean_size": 5.6}, "HSE06+D3(BJ) against r²SCAN+rVV10": {"on_each_member's_sign": {"agree": 2, "disagree": 0}, "on_each_pair's_order": {"agree": 1, "disagree": 0}, "mean_difference": 0.695, "mean_absolute_difference_as_percent_of_the_mean_size": 16.1, "mean_absolute_difference_in_changes_between_members_as_percent_of_their_mean_size": 17.1}}}]}